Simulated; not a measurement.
{"formula": "Pb4Zr3TiO12", "space_group": "Cm", "property": "lattice thermal conductivity", "of": {"temperature_K": 300}, "method": {"name": "harmonic phonons by finite displacements in r²SCAN", "program": "Our DFT code for the forces and phonopy 4.13 for the interpolation, with our own scripts for the force constants and sums", "known_error": "In our tests of r²SCAN, 11 of 136 crystals with a measured structure had an imaginary mode, and in 7 crystals whose lowest mode was at 20i to 73i cm⁻¹, VASP's lay within 9 cm⁻¹ of it."}, "notes": ["Wavevectors q are in the reciprocal axes of the conventional cell.", "The vibrations are calculated without spin–orbit coupling, which can shift them with such heavy atoms.", "The remaining notes are on the crystal's structure and ground state.", "In a wide-gap oxide of Ti, V, Nb, Ta, Mo or W, the gap in r²SCAN is typically 0 to 15% below the measured edge of absorption, by our tests.", "With spin–orbit coupling a gap in r²SCAN is usually too narrow, so it needn't be nearer the real one than the gap without."], "caution": "Some of these results are doubtful; see the notes after them.", "structure": {"cell": {"a": 11.717, "b": 11.62, "c": 4.187, "beta": 91.04}, "sites": [["Pb", "2a", 0, 0, 0], ["Pb", "2a", 0.4882, 0, 0.0007], ["Pb", "4b", 0.2388, 0.2431, 0.9941], ["Zr", "2a", 0.7169, 0, 0.5518], ["Zr", "4b", 0.4684, 0.2524, 0.5506], ["Ti", "2a", 0.2217, 0, 0.5313], ["O", "2a", 0.2031, 0, 0.1003], ["O", "2a", 0.697, 0, 0.0725], ["O", "4b", 0.0772, 0.3811, 0.5991], ["O", "4b", 0.085, 0.1171, 0.6028], ["O", "4b", 0.324, 0.1224, 0.5955], ["O", "4b", 0.3277, 0.3656, 0.5997], ["O", "4b", 0.4475, 0.2468, 0.0699]], "relaxed_in": "r²SCAN", "starting_structure": "a calculated one from the Open Quantum Materials Database"}, "values": {"conductivity_W_per_m_K": null}, "ground_state": {"method": "r²SCAN", "program": "our DFT code", "energy_above_hull_meV_per_atom": 34, "magnetic_order": "none"}, "notes_on_the_results": {"notes": ["No conductivity was calculated, since the Boltzmann equation needs every phonon to be real.", "There are imaginary modes at 1 of the 6 wavevectors that were calculated. The lowest calculated mode is 48i cm⁻¹ at q = (0, 0, 1/2). It has 99% of its kinetic energy on O. O moves furthest. So the crystal would distort at 0 K, unless zero-point motion prevents it. Heat can make such a structure stable, which harmonic phonons can't show."]}, "run_times": {"this_property": ["Our DFT code, r²SCAN single point (20 atoms, 64 k-points): 47 s on 4 vCPUs (AMD EPYC).", "Our DFT code, r²SCAN single point, 285 runs: from 11 s (20 atoms, 64 k-points) to 53 s (40 atoms, 32 k-points) on 16 vCPUs (AMD EPYC), summing to 2.3 h.", "Our DFT code, r²SCAN DFPT permittivity and Born charges with their ground state (20 atoms, 40 k-points, further k-points of its own for the field's response): 20 s on 16 vCPUs (AMD EPYC).", "phonopy, phonon spectrum and thermal properties from given force constants (20 atoms): 16 s on 4 vCPUs (Intel Xeon).", "phonopy, phonon density of states from given force constants (20 atoms): 5 s on 4 vCPUs (Intel Xeon).", "Together these used 37 vCPU-hours."]}}